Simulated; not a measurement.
{"series": "The residual resistivity of YSi (CrB type) with defects, about 6 for each 100 of all the crystal's sites", "what_changes": "the defect", "about": "These values are gathered from the members' own records, and the series may have further members that aren't given here. A pair of members is compared in the methods that have both. The methods disagree on it if two put it in opposite orders, each by more than any stated margin, and it's otherwise too close to tell if one is within that margin. Signs are counted likewise. A percentage is null where the mean size is within the margin. Agreement between methods doesn't show that they're right.", "quantities": [{"quantity": "the residual resistivity, in µΩ·cm", "methods_and_checks": ["The Kubo–Greenwood formula on plane-wave DFT in VASP, with our own extrapolation from an added scattering rate η to none, in three random supercells of about 200 sites, with their atoms at rest after relaxations by a learned potential and then PBEsol. The cells' scatter leaves a value unsure by several per cent or more, in all the methods alike, so close members' order is unsure. We didn't calculate whether a crystal would hold so much disorder. We compared about 680 of our results with about 3 defects for each 100 sites, in PBEsol, with the dilute limit by another method and program, which they needn't match exactly. In hosts with ample carriers, about 530 defects with no spin gave a median of 0.99 times that limit, with four fifths between 0.78 and 1.22 times, and all between 0.3 and 2.5. Another 70 weak scatterers, whose limit is under 5 µΩ·cm, gave 0.8 to 2.3 times, and 34 that were run with spin 0.2 to 1.9. In semimetals and other hosts with few carriers, 46 gave 0.1 to 3.3 times. That leaves out the cases that we call unresolved and ten whose guests lay in another place, and no larger amount was compared. The functionals share these errors, so their spread is no bound on them. This method narrowly passed its lab check on crystals. r²SCAN (or PBEsol, for three with moments) was off by a factor of 1.32 on average, where our limit for passing is 1.35, against the measured residual resistivities of 21 crystals with 2 to 26% of vacancies or solutes. It gave 0.6 to 1.3 times the measured value, but 3.5 times for one nitride whose perfect crystal is unstable. It put in the right order all ten pairs that differ only in amount, and whose measured values differ by over 20%. None had interstitials or exchanged atoms, and none was of NiAl, TiN, Ru, Mo, Rh or Ir."], "members": [{"member": "Si on sites of Y", "note": "In the relaxation up to 16 of a cell's atoms on sites moved by over 0.6 Å, so many of its defects may have changed their form, and the name says only how they began.", "r²SCAN": 148.0, "PBEsol": 141.0, "LDA": 142.0}, {"member": "Y on sites of Si", "r²SCAN": 184.0, "PBEsol": 176.0, "LDA": 175.0}, {"member": "vacancies on sites of Si", "note": "Its moments began parallel, and its electrons' spins never flip. Unaligned moments or spin–orbit coupling could raise the value. r²SCAN tends to overestimate metals' moments.", "PBEsol": 137.0, "r²SCAN": 152.0, "LDA": 137.0}, {"member": "vacancies on sites of Y", "r²SCAN": 164.0, "PBEsol": 160.0, "LDA": 160.0}], "agreement": {"margin": 2.0, "all methods": {"on_each_member's_sign": {"agree": 4, "disagree": 0}, "on_each_pair's_order": {"agree": 5, "disagree": 1}}, "PBEsol against r²SCAN": {"on_each_member's_sign": {"agree": 4, "disagree": 0}, "on_each_pair's_order": {"agree": 5, "disagree": 1}, "mean_difference": -8.5, "mean_absolute_difference_as_percent_of_the_mean_size": 5.2, "mean_absolute_difference_in_changes_between_members_as_percent_of_their_mean_size": 28.3}, "LDA against r²SCAN": {"on_each_member's_sign": {"agree": 4, "disagree": 0}, "on_each_pair's_order": {"agree": 5, "disagree": 1}, "mean_difference": -8.5, "mean_absolute_difference_as_percent_of_the_mean_size": 5.2, "mean_absolute_difference_in_changes_between_members_as_percent_of_their_mean_size": 30.0}}}]}